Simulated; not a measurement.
{"formula": "Zr2Pd2GaBi", "space_group": "I-42d", "property": "effective masses", "method": {"name": "r²SCAN without spin–orbit coupling or phonons, as the bare bands' conductivity masses, averaged over each edge's carriers at 300 K", "program": "The DFT code and BoltzTraP2 26.3.1", "known_error": "In our tests against HSE06 with spin–orbit coupling, r²SCAN's mean masses were 8% off for the electrons of 12 semiconductors and 13% off for the holes of nine, which were mostly too light."}, "notes": ["A carrier's mass is the harmonic mean over directions.", "The distance to the next band is the least at one k-point, among the states within 0.1 eV of the edge.", "Spin–orbit coupling on its heavy atoms can change the masses markedly.", "The remaining notes are on the crystal's structure and ground state.", "The ground state's two gaps alone don't show whether spin–orbit coupling has inverted the bands.", "Without spin–orbit coupling, the gap in r²SCAN of a compound of Pb, Bi or Po can be far wider than the real one, as it is in PbTe and Bi₂Te₃."], "caution": "Some of these results are doubtful; see the notes after them.", "values": {"electron_mass_mₑ": 0.64, "electron_masses_by_direction_mₑ": {"in the ab plane": 0.53, "along c": 1.1}, "electron_density_of_states_mass_mₑ": 0.88, "effective_density_of_conduction_states_at_300_K_per_cm3": 2.1e+19, "conduction_bottom_at": "Γ", "distance_to_the_next_conduction_band_eV": 0.0, "hole_mass_mₑ": 0.94, "hole_masses_by_direction_mₑ": {"in the ab plane": 0.93, "along c": 0.98}, "hole_density_of_states_mass_mₑ": 2.7, "effective_density_of_valence_states_at_300_K_per_cm3": 1.1e+20, "valence_top_at": "Γ", "distance_to_the_next_valence_band_eV": 0.0}, "structure": {"cell": {"a": 6.332, "c": 12.609}, "sites": [["Zr", "8c", 0, 0, 0.2434], ["Pd", "8d", 0.237, 0.25, 0.125], ["Ga", "4a", 0, 0, 0], ["Bi", "4b", 0, 0, 0.5]], "relaxed_in": "r²SCAN", "starting_structure": "a calculated one from the Open Quantum Materials Database"}, "ground_state": {"method": "r²SCAN", "program": "dft", "energy_above_hull_meV_per_atom": 0, "magnetic_order": "none"}, "notes_on_the_results": {"notes": ["Spin–orbit coupling may invert these bands, which would make these masses false."]}, "run_times": {"this_property": ["r²SCAN single point with band energies (12 atoms, 5×5×5 k-mesh, bands at 27 k-points): 56 s on 4 vCPUs (Intel Xeon).", "r²SCAN single point with band energies, 5 runs (12 atoms, 5×5×5 k-mesh): from 34 s (bands at 247 k-points) to 72 s (bands at 320 k-points) on 16 vCPUs, summing to 4.5 min.", "BoltzTraP2, band interpolation and Boltzmann transport (12 atoms, 9 bands, 627 irreducible k-points): 15 s on 4 vCPUs (AMD EPYC).", "Together these used 76 vCPU-minutes."]}}